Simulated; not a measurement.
{"formula": "CuAuAl2Te4", "space_group": "Pmn2_1", "property": "electric field gradients and quadrupole couplings", "method": {"name": "r²SCAN+rVV10", "program": "dft", "known_error": "These runs use's own PAW data, which differ from the ground state's."}, "notes": ["The gradients are for atoms at rest. Vzz is the tensor's principal value of largest size. A coupling is the size of eQVzz/h, for the isotope's tabulated quadrupole moment Q (Stone, IAEA, INDC(NDS)-0833, 2021). A site's number counts its element's sites in the structure's order.", "Spin–orbit coupling is left out, which can move the gradients at and beside Au and Te. In our tests it moved some heavy elements' by next to nothing, and Bi's in Bi₂Se₃ by over half.", "The remaining notes are on the crystal's structure and ground state.", "r²SCAN+rVV10 puts Cu's and Ag's filled d levels too high, so such a compound's gap is typically 0.6 to 1.1 eV too narrow, and can close.", "With spin–orbit coupling a gap in r²SCAN+rVV10 is usually too narrow, so it needn't be nearer the real one than the gap without."], "caution": "Some of these results are doubtful; see the notes after them.", "values": {"sites": {"Cu": {"Vzz_1e21_V_per_m2": -1.17, "asymmetry": 0.58, "isotope": "63Cu", "quadrupole_coupling_size_MHz": 6.2, "highest_NQR_line_MHz": 3.27}, "Au": {"Vzz_1e21_V_per_m2": -8.13, "asymmetry": 0.7, "Vzz_axis": "at 13° to its shortest bond (to Te)", "isotope": "197Au", "quadrupole_coupling_size_MHz": 108, "highest_NQR_line_MHz": 58.0}, "Al": {"Vzz_1e21_V_per_m2": 0.44, "asymmetry": 0.6, "isotope": "27Al", "quadrupole_coupling_size_MHz": 1.57, "highest_NQR_line_MHz": 0.444}, "Te1": {"Vzz_1e21_V_per_m2": -15.1, "asymmetry": 0.95}, "Te2": {"Vzz_1e21_V_per_m2": -13.8, "asymmetry": 0.83}, "Te3": {"Vzz_1e21_V_per_m2": -20.0, "asymmetry": 0.6}}}, "structure": {"cell": {"a": 8.511, "b": 7.453, "c": 7.118}, "sites": [["Cu", "2a", 0, 0.1782, 0], ["Au", "2a", 0, 0.8231, 0.4884], ["Al", "4b", 0.2493, 0.3393, 0.5106], ["Te", "2a", 0, 0.1682, 0.6412], ["Te", "2a", 0, 0.8488, 0.1133], ["Te", "4b", 0.24, 0.3331, 0.14]], "relaxed_in": "r²SCAN+rVV10", "starting_structure": "a calculated one from the Alexandria database"}, "ground_state": {"method": "r²SCAN+rVV10", "program": "dft", "energy_above_hull_meV_per_atom": 35, "magnetic_order": "none"}, "notes_on_the_results": {"notes": ["By Löwdin's projections in the DFT code, Au's d orbitals hold 9.82 electrons, and dxy + dx²−y² − (dxz + dyz)/2 − dz² is +0.01, with z along the axis of Vzz. These counts move charge from anions to cations, so they compare only between sites with like neighbours, and to about 0.03 electron. A positive imbalance makes Vzz more positive, but uneven p orbitals, which aren't counted, often outweigh it.", "The gradient at Au is less sure than the known error says. Those of linear gold(I) were 11 to 38% too small, and those of square-planar gold(III) up to 1.9 mm/s off, most of all where the measured one is near zero.", "Where the asymmetry is near 1, Vzz's sign and axis say little."]}, "run_times": {"this_property": ["r²SCAN+rVV10 single point with electric field gradients (16 atoms, 96 k-points): 1.8 min on 4 vCPUs (Intel Xeon).", "r²SCAN+rVV10 single point (16 atoms, 96 k-points): 27 s on 16 vCPUs (AMD EPYC).", "Together these used 15 vCPU-minutes."]}}